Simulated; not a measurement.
{"formula": "Sc2TiNi2", "space_group": "P4/mbm", "property": "relaxed structure and formation energy", "method": {"name": "r²SCAN", "program": "dft", "known_error": "On alloys and other crystals with few anions or none in our tests, it missed measured formation enthalpies by 0.05 eV per atom and volumes by 1.5% on average. Its competing phases and elements may have used any of our builds. Put on one zero, their energies agreed within 0.13 meV per atom in nine of ten, but about one magnetic run in fifty ended in another state."}, "notes": ["A learned potential took the relaxation's first steps, and DFT finished it. No distortion of lower symmetry was looked for, except any that an order of spins or orbitals brings, so the crystal may be unstable against one.", "The hull is built from a list of measured and predicted phases of these elements, in the same method. Most of those were relaxed by a learned potential and then loosely by DFT, which in a few left the potential's cell as it was.", "In our tests the cohesive energies of 22 transition metals missed by 0.4 eV per atom on average, and a compound carries its elements' errors in proportion.", "The states at the Fermi level are averaged over about 0.1 eV.", "The formation energy is relative to hcp Sc (ferromagnetic in r²SCAN, unlike the real metal; the moments lower that metal by about 40 meV per Sc atom), ω-Ti (lower in r²SCAN than its usual form) and ferromagnetic fcc Ni.", "Our list of phases has no other structure of this formula, so none was compared."], "values": {"formation_energy_eV_per_atom": -0.323, "energy_above_hull_meV_per_atom": 76, "cohesive_energy_eV_per_atom": 4.73, "band_gap_eV": 0.0, "states_at_fermi_level_per_eV_per_atom": 0.99, "unenhanced_sommerfeld_coefficient_mJ_per_K2_per_mol_of_atoms": 2.34, "density_g_per_cm3": 5.08, "volume_Å3_per_atom": 16.67, "magnetic_order": "none", "dimensions_of_bonding": 3, "is_polar": false, "nearest_neighbours_Å": {"Ni–Ni": 2.33, "Ti–Ni": 2.45, "Sc–Ni": 2.73}, "neighbours": {"Sc": "6 Ni (2 at 2.73 and 4 at 2.88 Å), 5 Sc (1 at 3.08 and 4 at 3.27 Å) and 4 Ti at 3.14 Å", "Ti": "4 Ni at 2.45 Å and 8 Sc at 3.14 Å [cuboctahedron]", "Ni": "1 Ni at 2.33 Å, 2 Ti at 2.45 Å and 6 Sc (2 at 2.73 and 4 at 2.88 Å)"}, "lowest_mixture_of_other_formulas": [{"formula": "ScTiNi", "space_group": "Pnma", "share_of_atoms": 0.6, "formation_energy_eV_per_atom": -0.355, "structure_is_by_analogy": true}, {"formula": "ScNi", "space_group": "Pm-3m", "share_of_atoms": 0.4, "formation_energy_eV_per_atom": -0.466, "structure_is_from": "the Materials Project"}], "energy_above_that_mixture_meV_per_atom": 76}, "structure": {"cell": {"a": 6.257, "c": 4.259}, "sites": [["Sc", "4g", 0.1743, 0.6743, 0], ["Ti", "2b", 0, 0, 0.5], ["Ni", "4h", 0.3681, 0.8681, 0.5]], "relaxed_in": "r²SCAN", "before_relaxation": {"source": "a calculated one from the Alexandria database", "space_group": "P4/mbm", "cell": {"a": 6.32, "c": 4.24}, "sites": [["Sc", "4g", 0.1741, 0.6741, 0], ["Ti", "2b", 0, 0, 0.5], ["Ni", "4h", 0.3674, 0.8674, 0.5]]}}, "notes_on_the_results": {"notes": ["No lower state came from starting with parallel or opposed spins."]}, "run_times": {"relaxation_and_ground_state": ["The learned potential PET-OMat, first guess at the structure, which DFT may not use (10 atoms): 8 s on 4 vCPUs (AMD EPYC).", "r²SCAN single point, 14 runs: from 6 s (10 atoms, 180 k-points, light settings) to 35 s (20 atoms, 100 k-points, spin-polarised, light settings) on 4 vCPUs (AMD EPYC), summing to 4.4 min.", "r²SCAN single point, 4 runs (spin-polarised, light settings): from 11 s (10 atoms, 180 k-points) to 22 s (20 atoms, 100 k-points) on 16 vCPUs (AMD EPYC), summing to 56 s.", "r²SCAN relaxation (10 atoms, 216 k-points, 6 steps): 27 s on 4 vCPUs (AMD EPYC).", "r²SCAN single point with band energies (10 atoms, 300 k-points, bands at 153 k-points): 10 s on 16 vCPUs (AMD EPYC).", "Together these used 37 vCPU-minutes."]}}